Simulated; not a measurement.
{"formula": "FrH", "space_group": "Pm-3m", "property": "relaxed structure and formation energy", "method": {"name": "r²SCAN+rVV10", "program": "dft", "known_error": "On compounds with a large volume per atom in our tests, it missed measured formation enthalpies by 0.06 eV per atom and volumes by 1.7% on average."}, "notes": ["A learned potential took the relaxation's first steps, and DFT finished it. No distortion of lower symmetry was looked for, except any that an order of spins or orbitals brings, so the crystal may be unstable against one.", "The values with spin–orbit coupling rest on a further run, with no atom moved. All the others leave it out.", "The hull is built from a list of measured and predicted phases of these elements, in the same method. Most of those were relaxed by a learned potential and then loosely by DFT, which in a few left the potential's cell as it was.", "The formation energy leaves out zero-point energy, which matters with so much hydrogen.", "The formation energy is relative to bcc Fr (a calculated form, as the solid has never been made) and H₂ molecules.", "Nearly all the compounds of Fr from which the hull is built are copies of like elements' compounds, so a missing competing phase is likelier than usual.", "Francium has no stable isotope, so this crystal is radioactive.", "The gap in r²SCAN+rVV10 is typically 20 to 30% too narrow, by our tests."], "structure": {"cell": {"a": 3.884}, "sites": [["Fr", "1a", 0, 0, 0], ["H", "1b", 0.5, 0.5, 0.5]], "relaxed_in": "r²SCAN+rVV10", "before_relaxation": {"source": "a guess, made by putting other elements into another crystal's structure, with its cell estimated from like compounds, by learned potentials and a fit to DFT's volumes", "space_group": "Pm-3m", "cell": {"a": 3.939}, "sites": [["Fr", "1a", 0, 0, 0], ["H", "1b", 0.5, 0.5, 0.5]]}}, "values": {"formation_energy_eV_per_atom": -0.216, "energy_above_hull_meV_per_atom": 10, "band_gap_eV": 2.85, "gap_is_direct": true, "least_direct_gap_eV": 2.85, "density_g_per_cm3": 6.35, "volume_Å3_per_atom": 29.29, "magnetic_order": "none", "formation_energy_with_spin_orbit_eV_per_atom": -0.219, "band_gap_with_spin_orbit_eV": 2.83, "least_direct_gap_with_spin_orbit_eV": 2.83, "dimensions_of_bonding": 3, "is_polar": false, "nearest_neighbours_Å": {"Fr–H": 3.36}, "neighbours": {"Fr": "8 H at 3.36 Å [FrH₈ cube]", "H": "8 Fr at 3.36 Å"}, "shortest_distances_of_other_pairs_Å": {"Fr–Fr": 3.88}, "lowest_mixture_of_other_formulas": [{"formula": "Fr6H5", "space_group": "C2/m", "share_of_atoms": 0.917, "formation_energy_eV_per_atom": -0.178, "structure_is_by_analogy": true}, {"formula": "H2", "space_group": "I4/mmm", "share_of_atoms": 0.083, "formation_energy_eV_per_atom": -0.004, "structure_is_from": "the Materials Project"}], "energy_above_that_mixture_meV_per_atom": -52}, "notes_on_the_results": {"notes": ["The crystal lies 10 meV per atom above another structure of this formula, one built by analogy with a form of CsH, in space group Fm-3m. That structure has a formation energy of −0.226 eV per atom and 33.5 Å³ per atom, and is listed with 2 atoms in its primitive cell. On its own mesh of k-points, that structure's gap is 2.2 eV in r²SCAN+rVV10.", "The relaxed crystal is itself among the listed phases, one built by analogy with a form of CsH.", "No moments survive from a start with parallel spins.", "The band gap is direct, at X."]}, "run_times": {"relaxation_and_ground_state": ["The learned potential PET-MAD, first guess at the structure, which DFT may not use (2 atoms): 11 s on 4 vCPUs (AMD EPYC).", "r²SCAN+rVV10 single point, 2 runs (2 atoms): 5 s (5×5×5 k-mesh) and 8 s (128 k-points, spin-polarised) on 4 vCPUs (Intel Xeon).", "r²SCAN+rVV10 relaxation, 2 runs (2 atoms): 11 s (686 k-points, 4 steps) and 14 s (128 k-points, 6 steps) on 4 vCPUs (Intel Xeon).", "r²SCAN+rVV10 single point with band energies, 2 runs (2 atoms, 256 k-points): 4 s (bands at 4 k-points) and 5 s (bands at 45 k-points) on 4 vCPUs (Intel Xeon).", "r²SCAN+rVV10+SOC single point with band energies (2 atoms, 5×5×5 k-mesh, bands at 7 k-points): 16 s on 4 vCPUs (Intel Xeon).", "Together these used 4.9 vCPU-minutes."]}}